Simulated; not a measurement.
{"formula": "LiPdF6", "space_group": "R-3", "property": "relaxed structure and formation energy", "method": {"name": "r²SCAN", "program": "dft", "known_error": "On oxides and halides in our tests, it missed measured formation enthalpies by 0.07 eV per atom and volumes by 1% on average. Its competing phases and elements may have used any of our builds. Put on one zero, their energies agreed within 0.13 meV per atom in nine of ten, but about one magnetic run in fifty ended in another state."}, "notes": ["A learned potential took the relaxation's first steps, and DFT finished it. No distortion of lower symmetry was looked for, except any that an order of spins or orbitals brings, so the crystal may be unstable against one.", "The hull is built from a list of measured and predicted phases of these elements, in the same method. Most of those were relaxed by a learned potential and then loosely by DFT, which in a few left the potential's cell as it was.", "In our tests the cohesive energies of 22 transition metals missed by 0.4 eV per atom on average, and a compound carries its elements' errors in proportion.", "The states at the Fermi level are averaged over about 0.1 eV.", "The formation energy is relative to bcc Li, fcc Pd (ferromagnetic in r²SCAN, unlike the real metal; the moments lower that metal by about 10 meV per Pd atom) and F₂ molecules.", "Our list of phases has no other structure of this formula, so none was compared.", "Without a U, r²SCAN can turn an insulating oxide or halide with moments into a metal.", "r²SCAN can give a metal moments that are too large, or that the real one lacks, and can choose the wrong order."], "caution": "Some of these results are doubtful; see the notes after them.", "values": {"formation_energy_eV_per_atom": -1.73, "energy_above_hull_meV_per_atom": 0, "cohesive_energy_eV_per_atom": 3.1, "band_gap_eV": 0.0, "states_at_fermi_level_per_eV_per_atom": 0.63, "unenhanced_sommerfeld_coefficient_mJ_per_K2_per_mol_of_atoms": 1.48, "density_g_per_cm3": 4.07, "volume_Å3_per_atom": 11.61, "magnetic_order": "ferromagnetic", "kind_of_order_is_decided_in_this_method": true, "net_moment_μB_per_formula_unit": 1.0, "dimensions_of_bonding": 3, "is_polar": false, "nearest_neighbours_Å": {"Pd–F": 1.88, "Li–F": 2.0}, "neighbours": {"Li": "6 F at 2.00 Å [LiF₆ octahedron]", "Pd": "6 F at 1.88 Å [PdF₆ octahedron]", "F": "1 Pd at 1.88 Å and 1 Li at 2.00 Å"}, "shortest_distances_of_other_pairs_Å": {"Li–Pd": 3.6}, "lowest_mixture_of_other_formulas": [{"formula": "Li2PdF6", "space_group": "P4_2/mnm", "share_of_atoms": 0.562, "formation_energy_eV_per_atom": -2.296, "structure_is_from": "the Materials Project"}, {"formula": "PdF4", "space_group": "I4_1md", "share_of_atoms": 0.312, "formation_energy_eV_per_atom": -1.362, "structure_is_from": "the Materials Project"}, {"formula": "F2", "space_group": "C2/c", "share_of_atoms": 0.125, "formation_energy_eV_per_atom": -0.048, "structure_is_from": "the Materials Project"}], "energy_above_that_mixture_meV_per_atom": -7}, "structure": {"cell": {"a": 4.908, "c": 13.351}, "sites": [["Li", "3a", 0, 0, 0], ["Pd", "3b", 0, 0, 0.5], ["F", "18f", 0.0139, 0.3611, 0.2479]], "relaxed_in": "r²SCAN", "before_relaxation": {"source": "a calculated one, made by putting other elements into a structure from the Materials Project or the Crystallography Open Database and relaxing it with the learned potential PET-OMat", "space_group": "R-3", "cell": {"a": 5.095, "c": 13.626}, "sites": [["Li", "3a", 0, 0, 0], ["Pd", "3b", 0, 0, 0.5], ["F", "18f", 0.0151, 0.3798, 0.2474]]}}, "notes_on_the_results": {"notes": ["Through its 6 F, Li shares corners with 6 Pd. Through its 6 F, Pd shares corners with 6 Li.", "The relaxed crystal is itself among the listed phases, one built by analogy with a form of LiPtF₆.", "The Pd ions lie on a symmetry axis and, by a rough count from the net moment, may have their d level partly filled. Uniform strains that split it led to no clearly lower state, but no run started from a Jahn–Teller distortion that alternates from ion to ion. So r²SCAN could have missed a gap that needs such a distortion, or an order of the orbitals or charges."]}, "run_times": {"relaxation_and_ground_state": ["r²SCAN single point, 9 runs (8 atoms): from 8 s (7×7×7 k-mesh, light settings) to 24 s (6×6×6 k-mesh, spin-polarised, light settings) on 4 vCPUs (Intel Xeon), summing to 1.9 min.", "r²SCAN single point, 9 runs (spin-polarised): from 6 s (16 atoms, 162 k-points, light settings) to 52 s (16 atoms, 512 k-points) on 16 vCPUs, summing to 4.0 min.", "r²SCAN relaxation, 2 runs (spin-polarised): 13 s (8 atoms, 432 k-points, 7 steps) and 33 s (16 atoms, 512 k-points, 5 steps) on 16 vCPUs.", "r²SCAN single point with band energies, 2 runs (8 atoms, 1,024 k-points, spin-polarised): 9 s (bands at 464 k-points) and 11 s (bands at 45 k-points) on 16 vCPUs.", "Together these used 90 vCPU-minutes."]}}